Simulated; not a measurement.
{"formula": "Ba2InTiTe5", "space_group": "Cmc2_1", "property": "magnetic ground state among collinear orders", "method": {"name": "r²SCAN+rVV10", "program": "dft", "known_error": "On insulators without a U in our tests, it told rightly whether a magnet has a net moment or is an antiferromagnet in 124 of 135, missed measured ordered moments by 0.4 μB on average, and gave an order to 9 of 22 that really have none. Its competing phases and elements may have used any of our builds. Put on one zero, their energies agreed within 0.13 meV per atom in nine of ten, but about one magnetic run in fifty ended in another state."}, "notes": ["The moments are spins alone, and a site's is that within a sphere whose radius is about 0.4 of its atom's shortest bond.", "A label such as Te2 counts that element's sites, in the structure's order.", "The values with spin–orbit coupling rest on a further run, with no atom moved and the spins started along c. All the others leave it out.", "Without a U, the gap in r²SCAN+rVV10 of a compound with moments on an open d shell can be several times too narrow."], "caution": "Some of these results are doubtful; see the notes after them.", "values": {"magnetic_order": "antiferromagnetic", "kind_of_order_is_decided_in_this_method": false, "net_moment_μB_per_formula_unit": 0.0, "site_moments_μB": {"Ti": [0.96, -0.96], "Te2": [0.03, -0.03], "Te4": [0.04, -0.04]}, "with_spin_orbit": {"sizes_of_spin_moments_μB": {"Ti": 0.96}}, "without_it_on_the_same_k_points": {"sizes_of_spin_moments_μB": {"Ti": 0.96}}, "list_of_orders": [{"order": "the ground state's order (spins opposed in none of the Ti–Ti pairs at 4.48 Å, all at 7.49 Å and all at 10.18 Å)", "energy_meV_per_magnetic_atom": -0.5}, {"order": "spins opposed in none of the Ti–Ti pairs at 4.48 Å, half at 7.49 Å and all at 10.18 Å", "energy_meV_per_magnetic_atom": -0.3}, {"order": "spins opposed in none of the Ti–Ti pairs at 4.48 Å, all at 7.49 Å and none at 10.18 Å", "energy_meV_per_magnetic_atom": -0.2}, {"order": "spins opposed in none of the Ti–Ti pairs at 4.48 Å, half at 7.49 Å and none at 10.18 Å", "energy_meV_per_magnetic_atom": -0.1}, {"order": "parallel spins", "energy_meV_per_magnetic_atom": 0}, {"order": "spins opposed in all of the Ti–Ti pairs at 4.48 Å, half at 7.49 Å and half at 10.18 Å", "energy_meV_per_magnetic_atom": 31}]}, "structure": {"cell": {"a": 4.477, "b": 19.863, "c": 13.981}, "sites": [["Ba", "4a", 0, 0.1221, 0], ["Ba", "4a", 0, 0.1357, 0.3817], ["In", "4a", 0, 0.443, 0.253], ["Ti", "4a", 0, 0.2125, 0.6702], ["Te", "4a", 0, 0.0557, 0.6341], ["Te", "4a", 0, 0.2921, 0.0429], ["Te", "4a", 0, 0.3059, 0.3126], ["Te", "4a", 0, 0.3494, 0.6875], ["Te", "4a", 0, 0.4949, 0.9262]], "relaxed_in": "r²SCAN+rVV10", "starting_structure": "a calculated one from the Alexandria database"}, "ground_state": {"method": "r²SCAN+rVV10", "program": "dft", "energy_above_hull_meV_per_atom": 38}, "notes_on_the_results": {"notes": ["By their coarse meshes of k-points, the list's energies can be several meV off.", "The magnetic order is undecided, since the lowest states are too close to rank with confidence. One of them has a net moment of 1.0 μB per formula unit, and the values are for another. Spins are parallel out to 4.48 Å, and opposed in all of the Ti–Ti pairs at 7.49 Å and in none at 8.95 Å. The spins form (010) layers 1.5 to 8.4 Å apart, two up and two down.", "This is the lowest state found from nine collinear starts. The list's distances and energies, per Ti, are from rougher runs with fewer k-points, on the structure relaxed from parallel spins. With the full k-points, and relaxed only where that promised a gain, this state lies 0.5 meV per Ti below parallel spins. Relaxing this order promised next to no gain, so its structure is the one to which the parallel start relaxed. The list leaves out further states, from 0.0 up."]}}